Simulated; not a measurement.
{"formula": "C9H12O4", "space_group": "P1", "property": "electric field gradients and quadrupole couplings", "method": {"name": "r²SCAN+rVV10", "program": "dft", "known_error": "In our tests on 74 crystals, 83 quadrupole couplings of various elements lay typically 10% from the measured ones, and within 25% four times in five, though small ones can be far off."}, "notes": ["The gradients are for atoms at rest. Vzz is the tensor's principal value of largest size. A coupling is the size of eQVzz/h, for the isotope's tabulated quadrupole moment Q (Stone, IAEA, INDC(NDS)-0833, 2021). A site's number counts its element's sites in the structure's order.", "Our tests had no ²H. Where water or a CH₃, NH₃ or NH₄ group turns, a measured coupling is an average, and can be far smaller.", "The remaining notes are on the crystal's structure and ground state.", "In a crystal of molecules, the gap in r²SCAN+rVV10 was typically 35 to 45% narrower than by G₀W₀ in our tests."], "caution": "Some of these results are doubtful; see the notes after them.", "values": {"sites": {"C1": {"Vzz_1e21_V_per_m2": 0.68, "asymmetry": 0.58}, "C2": {"Vzz_1e21_V_per_m2": 3.65, "asymmetry": 0.29}, "C3": {"Vzz_1e21_V_per_m2": 3.64, "asymmetry": 0.27}, "C4": {"Vzz_1e21_V_per_m2": -3.62, "asymmetry": 0.98}, "C5": {"Vzz_1e21_V_per_m2": 0.53, "asymmetry": 0.35}, "C6": {"Vzz_1e21_V_per_m2": -1.85, "asymmetry": 0.89}, "C7": {"Vzz_1e21_V_per_m2": 3.99, "asymmetry": 0.23}, "C8": {"Vzz_1e21_V_per_m2": 3.87, "asymmetry": 0.26}, "C9": {"Vzz_1e21_V_per_m2": 3.71, "asymmetry": 0.89}, "C10": {"Vzz_1e21_V_per_m2": 0.73, "asymmetry": 0.3}, "C11": {"Vzz_1e21_V_per_m2": 0.75, "asymmetry": 0.6}, "C12": {"Vzz_1e21_V_per_m2": 3.74, "asymmetry": 0.89}, "C13": {"Vzz_1e21_V_per_m2": 0.67, "asymmetry": 0.21}, "C14": {"Vzz_1e21_V_per_m2": 3.76, "asymmetry": 0.26}, "C15": {"Vzz_1e21_V_per_m2": -1.9, "asymmetry": 0.96}, "C16": {"Vzz_1e21_V_per_m2": 3.79, "asymmetry": 0.23}, "C17": {"Vzz_1e21_V_per_m2": -3.57, "asymmetry": 1.0}, "C18": {"Vzz_1e21_V_per_m2": 0.67, "asymmetry": 0.44}, "H1": {"Vzz_1e21_V_per_m2": 2.68, "asymmetry": 0.05, "isotope": "2H", "quadrupole_coupling_size_MHz": 0.185, "highest_NQR_line_MHz": 0.141}, "H2": {"Vzz_1e21_V_per_m2": 2.69, "asymmetry": 0.04, "isotope": "2H", "quadrupole_coupling_size_MHz": 0.186, "highest_NQR_line_MHz": 0.141}, "H3": {"Vzz_1e21_V_per_m2": 2.78, "asymmetry": 0.03, "isotope": "2H", "quadrupole_coupling_size_MHz": 0.192, "highest_NQR_line_MHz": 0.145}, "H4": {"Vzz_1e21_V_per_m2": 2.72, "asymmetry": 0.04, "isotope": "2H", "quadrupole_coupling_size_MHz": 0.188, "highest_NQR_line_MHz": 0.143}, "H5": {"Vzz_1e21_V_per_m2": 2.83, "asymmetry": 0.03, "isotope": "2H", "quadrupole_coupling_size_MHz": 0.196, "highest_NQR_line_MHz": 0.148}, "H6": {"Vzz_1e21_V_per_m2": 2.73, "asymmetry": 0.03, "isotope": "2H", "quadrupole_coupling_size_MHz": 0.189, "highest_NQR_line_MHz": 0.143}, "H7": {"Vzz_1e21_V_per_m2": 2.86, "asymmetry": 0.02, "isotope": "2H", "quadrupole_coupling_size_MHz": 0.198, "highest_NQR_line_MHz": 0.149}, "H8": {"Vzz_1e21_V_per_m2": 2.79, "asymmetry": 0.04, "isotope": "2H", "quadrupole_coupling_size_MHz": 0.193, "highest_NQR_line_MHz": 0.146}, "H9": {"Vzz_1e21_V_per_m2": 2.82, "asymmetry": 0.04, "isotope": "2H", "quadrupole_coupling_size_MHz": 0.195, "highest_NQR_line_MHz": 0.148}, "H10": {"Vzz_1e21_V_per_m2": 2.62, "asymmetry": 0.04, "isotope": "2H", "quadrupole_coupling_size_MHz": 0.181, "highest_NQR_line_MHz": 0.137}, "H11": {"Vzz_1e21_V_per_m2": 2.83, "asymmetry": 0.03, "isotope": "2H", "quadrupole_coupling_size_MHz": 0.195, "highest_NQR_line_MHz": 0.148}, "H12": {"Vzz_1e21_V_per_m2": 2.24, "asymmetry": 0.17, "isotope": "2H", "quadrupole_coupling_size_MHz": 0.155, "highest_NQR_line_MHz": 0.122}, "H13": {"Vzz_1e21_V_per_m2": 2.68, "asymmetry": 0.03, "isotope": "2H", "quadrupole_coupling_size_MHz": 0.186, "highest_NQR_line_MHz": 0.14}, "H14": {"Vzz_1e21_V_per_m2": 2.39, "asymmetry": 0.17, "isotope": "2H", "quadrupole_coupling_size_MHz": 0.165, "highest_NQR_line_MHz": 0.131}, "H15": {"Vzz_1e21_V_per_m2": 2.82, "asymmetry": 0.03, "isotope": "2H", "quadrupole_coupling_size_MHz": 0.195, "highest_NQR_line_MHz": 0.148}, "H16": {"Vzz_1e21_V_per_m2": 2.85, "asymmetry": 0.04, "isotope": "2H", "quadrupole_coupling_size_MHz": 0.197, "highest_NQR_line_MHz": 0.149}, "H17": {"Vzz_1e21_V_per_m2": 2.8, "asymmetry": 0.02, "isotope": "2H", "quadrupole_coupling_size_MHz": 0.193, "highest_NQR_line_MHz": 0.146}, "H18": {"Vzz_1e21_V_per_m2": 2.83, "asymmetry": 0.03, "isotope": "2H", "quadrupole_coupling_size_MHz": 0.196, "highest_NQR_line_MHz": 0.148}, "H19": {"Vzz_1e21_V_per_m2": 2.79, "asymmetry": 0.04, "isotope": "2H", "quadrupole_coupling_size_MHz": 0.193, "highest_NQR_line_MHz": 0.147}, "H20": {"Vzz_1e21_V_per_m2": 2.74, "asymmetry": 0.03, "isotope": "2H", "quadrupole_coupling_size_MHz": 0.189, "highest_NQR_line_MHz": 0.144}, "H21": {"Vzz_1e21_V_per_m2": 2.73, "asymmetry": 0.03, "isotope": "2H", "quadrupole_coupling_size_MHz": 0.189, "highest_NQR_line_MHz": 0.143}, "H22": {"Vzz_1e21_V_per_m2": 2.76, "asymmetry": 0.03, "isotope": "2H", "quadrupole_coupling_size_MHz": 0.191, "highest_NQR_line_MHz": 0.144}, "H23": {"Vzz_1e21_V_per_m2": 2.57, "asymmetry": 0.04, "isotope": "2H", "quadrupole_coupling_size_MHz": 0.178, "highest_NQR_line_MHz": 0.135}, "H24": {"Vzz_1e21_V_per_m2": 2.8, "asymmetry": 0.02, "isotope": "2H", "quadrupole_coupling_size_MHz": 0.194, "highest_NQR_line_MHz": 0.146}, "O1": {"Vzz_1e21_V_per_m2": -19.2, "asymmetry": 0.89, "Vzz_axis": "at 89° to its shortest bond (to C)", "isotope": "17O", "quadrupole_coupling_size_MHz": 11.9, "highest_NQR_line_MHz": 3.19}, "O2": {"Vzz_1e21_V_per_m2": -18.9, "asymmetry": 0.75, "Vzz_axis": "at 89° to its shortest bond (to C)", "isotope": "17O", "quadrupole_coupling_size_MHz": 11.7, "highest_NQR_line_MHz": 3.23}, "O3": {"Vzz_1e21_V_per_m2": -13.3, "asymmetry": 0.36, "Vzz_axis": "at 87° to its shortest bond (to C)", "isotope": "17O", "quadrupole_coupling_size_MHz": 8.21, "highest_NQR_line_MHz": 2.4}, "O4": {"Vzz_1e21_V_per_m2": 12.7, "asymmetry": 0.24, "Vzz_axis": "at 46° to the line to its nearest atom, an H", "isotope": "17O", "quadrupole_coupling_size_MHz": 7.83, "highest_NQR_line_MHz": 2.32}, "O5": {"Vzz_1e21_V_per_m2": 12.9, "asymmetry": 0.3, "Vzz_axis": "at 45° to the line to its nearest atom, an H", "isotope": "17O", "quadrupole_coupling_size_MHz": 7.99, "highest_NQR_line_MHz": 2.35}, "O6": {"Vzz_1e21_V_per_m2": -13.2, "asymmetry": 0.37, "Vzz_axis": "at 87° to its shortest bond (to C)", "isotope": "17O", "quadrupole_coupling_size_MHz": 8.2, "highest_NQR_line_MHz": 2.4}, "O7": {"Vzz_1e21_V_per_m2": -18.9, "asymmetry": 0.75, "Vzz_axis": "at 89° to its shortest bond (to C)", "isotope": "17O", "quadrupole_coupling_size_MHz": 11.7, "highest_NQR_line_MHz": 3.21}, "O8": {"Vzz_1e21_V_per_m2": -19.1, "asymmetry": 0.88, "Vzz_axis": "at 89° to its shortest bond (to C)", "isotope": "17O", "quadrupole_coupling_size_MHz": 11.8, "highest_NQR_line_MHz": 3.19}}}, "structure": {"cell": {"a": 5.346, "b": 7.424, "c": 11.159, "alpha": 77.76, "beta": 80.92, "gamma": 77.9}, "sites": [["C", "1a", 0, 0, 0], ["C", "1a", 0.0292, 0.5553, 0.416], ["C", "1a", 0.0815, 0.6037, 0.0368], ["C", "1a", 0.1454, 0.2772, 0.5338], ["C", "1a", 0.1834, 0.4694, 0.8395], ["C", "1a", 0.1696, 0.8826, 0.0937], ["C", "1a", 0.208, 0.695, 0.1116], ["C", "1a", 0.2375, 0.6091, 0.908], ["C", "1a", 0.3119, 0.9762, 0.1565], ["C", "1a", 0.3465, 0.1606, 0.612], ["C", "1a", 0.6171, 0.6588, 0.5604], ["C", "1a", 0.7333, 0.2071, 0.3011], ["C", "1a", 0.7152, 0.9765, 0.8444], ["C", "1a", 0.8721, 0.4784, 0.3459], ["C", "1a", 0.8785, 0.2928, 0.3676], ["C", "1a", 0.8987, 0.5722, 0.5468], ["C", "1a", 0.9215, 0.8757, 0.9244], ["C", "1a", 1.0292, 0.1637, 0.4648], ["H", "1a", 0.0481, 0.4642, 0.0819], ["H", "1a", 0.091, 0.6839, 0.3651], ["H", "1a", 0.1018, 0.1019, 0.9368], ["H", "1a", 0.1812, 0.0631, 0.4237], ["H", "1a", 0.281, 0.3292, 0.8774], ["H", "1a", 0.2613, 0.06, 0.6847], ["H", "1a", 0.2547, 0.5021, 0.742], ["H", "1a", 0.3441, 0.6085, 0.1721], ["H", "1a", 0.432, 0.2504, 0.653], ["H", "1a", 0.4442, 0.5944, 0.9127], ["H", "1a", 0.4973, 0.0827, 0.5551], ["H", "1a", 0.5464, 0.9408, 0.2764], ["H", "1a", 0.5028, 0.5758, 0.5291], ["H", "1a", 0.5058, 0.247, 0.1787], ["H", "1a", 0.5489, 0.6702, 0.6564], ["H", "1a", 0.5395, 0.0262, 0.9014], ["H", "1a", 0.5903, 0.8, 0.5052], ["H", "1a", 0.6733, 0.8818, 0.7908], ["H", "1a", 0.7525, 0.5731, 0.2805], ["H", "1a", 0.7791, 0.097, 0.7819], ["H", "1a", 0.8285, 0.0814, 0.0442], ["H", "1a", 0.9044, 0.0807, 0.5311], ["H", "1a", 1.0106, 0.6493, 0.5861], ["H", "1a", 0.9768, 0.4705, 0.8471], ["O", "1a", 0.146, 0.7987, 0.8491], ["O", "1a", 0.253, 0.4176, 0.4456], ["O", "1a", 0.3171, 0.146, 0.1254], ["O", "1a", 0.4363, 0.8677, 0.2462], ["O", "1a", 0.6175, 0.3173, 0.2093], ["O", "1a", 0.7242, 0.0377, 0.3308], ["O", "1a", 0.8414, 0.7179, 0.0058], ["O", "1a", 0.94, 0.3789, 0.6074]], "relaxed_in": "r²SCAN+rVV10", "starting_structure": "a measured one from the Crystallography Open Database"}, "ground_state": {"method": "r²SCAN+rVV10", "program": "dft", "energy_above_hull_meV_per_atom": 186, "magnetic_order": "none"}, "notes_on_the_results": {"notes": ["By Löwdin's projections, O1's p orbital along the axis of Vzz holds 1.90 electrons, and the two across it 1.43 each on average; O2's p orbital along the axis of Vzz holds 1.88 electrons, and the two across it 1.42 each on average; O8's p orbital along the axis of Vzz holds 1.89 electrons, and the two across it 1.43 each on average. These counts move charge from anions to cations, so they compare only between sites with like neighbours, and to about 0.03 electron. In our tests such counts followed large changes of a gradient, but not always those of about 10%.", "Where the asymmetry is near 1, Vzz's sign and axis say little.", "The remaining notes are on the crystal's structure and ground state.", "Its volume ends 9% smaller than in the measured structure from which it began. The calculation leaves out thermal and zero-point expansion."]}, "run_times": {"this_property": ["r²SCAN+rVV10 single point with electric field gradients (50 atoms, 105 k-points): 40 s on 16 vCPUs (Intel Xeon).", "r²SCAN+rVV10 single point (50 atoms, 105 k-points): 44 s on 16 vCPUs (Intel Xeon).", "Together these used 22 vCPU-minutes."]}}